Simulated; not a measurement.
{"formula": "Ba2Cu2Al", "space_group": "R-3m", "property": "magnetic moments under pressure", "method": {"name": "r²SCAN+rVV10, from cells of slightly less and more volume with the shape and atoms relaxed, at 0 K", "program": "dft", "known_error": "In our tests of r²SCAN on three strongly magnetic metals, the net moment's fall with pressure was within 12% of the measured one in two of them, but three times too small in YFe₂, and in 29 crystals whose d ln m/d ln V was 1 or more, another meta-GGA found no magnetic order in half, and typically differed by a factor of two in the rest."}, "notes": ["Its molecules, chains or layers are only weakly bound to one another, so the modulus, and any slope per GPa, is rough."], "caution": "Some of these results are doubtful; see the notes after them.", "values": {"log_moment_slope_with_log_volume": -0.25, "hydrostatic_bulk_modulus_GPa": 21.2}, "structure": {"cell": {"a": 4.308, "c": 28.463}, "sites": [["Ba", "6c", 0, 0, 0.4284], ["Cu", "6c", 0, 0, 0.3205], ["Al", "3a", 0, 0, 0]], "relaxed_in": "r²SCAN+rVV10", "starting_structure": "a calculated one from the Alexandria database"}, "ground_state": {"method": "r²SCAN+rVV10", "program": "dft", "energy_above_hull_meV_per_atom": 2, "magnetic_order": "ferromagnetic", "kind_of_order_is_decided_in_this_method": false}, "notes_on_the_results": {"notes": ["With 2% less and more volume (steps of 0.02 in ln V), and the shape and atoms relaxed, in the same magnetic order, the pressure changes by +0.44 and −0.41 GPa, which is a bulk modulus of 21.2 GPa. Each 1% of volume changes a by 0.20% and c by 0.60%.", "The integral of the spin density's size, which is 0.21 μB per atom, changes by +0.72% when squeezed and by −0.28% when stretched, so d ln m/d ln V is −0.25. The net moment changes by +0.033 and −0.018 μB per formula unit.", "In this method a strain lowers the structure's energy, so it is mechanically unstable, and these results are for it with its symmetry kept.", "The remaining notes are on the crystal's structure and ground state.", "The magnetic order is undecided, since no order with opposed spins was tried. DFT often gives a metal weak moments that the real one lacks, so this one's may not be real."]}, "run_times": {"this_property": ["r²SCAN+rVV10 relaxation in a fixed cell, 5 runs (5 atoms, 722 k-points, spin-polarised): from 15 s (1 step) to 36 s (4 steps) on 16 vCPUs (AMD EPYC), summing to 1.9 min."]}}